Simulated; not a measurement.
{"formula": "BaPbBr4", "space_group": "P4/mmm", "property": "refractive index and optical absorption", "method": {"name": "r²SCAN+rVV10 by independent particles, moved to HSE06's gap, without excitons, local fields, phonons or spin–orbit coupling", "program": "dft", "known_error": "In our tests on 54 crystals with direct gaps over 1.2 eV, it missed the refractive index measured below the gap by 3% on average, while Abbe numbers were about a quarter too high, and absorption near the edge was often only half the measured."}, "notes": ["If p, d or f levels of Pb form a band edge, spin–orbit coupling mixes them, which can shrink the spread between polarisations.", "The onsets share the error of HSE06's gap. In our tests on ten halides of Tl or Pb, HSE06 without spin–orbit coupling missed the measured gap by 0.3 eV on average, either way.", "In our tests on five halides of Tl or Pb, HSE06's gap with the coupling was 0.4 to 1.0 eV narrower than the measured one.", "The remaining notes are on the crystal's structure and ground state.", "Without spin–orbit coupling, the gap in r²SCAN+rVV10 of a halide of Tl or Pb is typically about 10% too narrow.", "With spin–orbit coupling a gap in r²SCAN+rVV10 is usually too narrow, so it needn't be nearer the real one than the gap without."], "caution": "Some of these results are doubtful; see the notes after them.", "structure": {"cell": {"a": 5.284, "c": 7.518}, "sites": [["Ba", "1a", 0, 0, 0], ["Pb", "1d", 0.5, 0.5, 0.5], ["Br", "4i", 0, 0.5, 0.2606]], "relaxed_in": "r²SCAN+rVV10", "starting_structure": "a calculated one from the Alexandria database"}, "values": {"refractive_index_at_long_wavelengths": 2.03, "electronic_permittivity": 4.11, "refractive_index_at_589_nm": 2.1, "refractive_index_at_589_nm_by_polarisation": {"across c": 2.11, "along c": 2.09}, "birefringence_at_long_wavelengths": 0.009, "birefringence_at_589_nm": 0.013, "abbe_number": 19, "onset_of_direct_absorption_at_1_per_μm_eV": 3.78, "onset_above_band_gap_eV": 0.26, "onset_of_direct_absorption_at_10_per_μm_eV": 4.77, "direct_absorption_at_589_nm_per_μm": 0, "efficiency_of_an_ideal_solar_cell_0.5_μm_thick_by_direct_absorption_percent": 0.3}, "ground_state": {"method": "r²SCAN+rVV10", "program": "dft", "energy_above_hull_meV_per_atom": 44, "magnetic_order": "none"}, "notes_on_the_results": {"notes": ["Every transition is moved up by 0.60 eV, which makes the least direct gap 3.75 eV, as in HSE06. The band gap in HSE06 is 3.52 eV, and without phonons nothing is absorbed between the two.", "The transition across r²SCAN+rVV10's least direct gap, at Z, is allowed: its Kane energy 2|p|²/m is 3.06 eV, as a mean over polarisations (4.6 across c and 0.00 along c). That is summed over the 2 transitions within about 0.03 eV of the lowest.", "Some polarisation reaches 1 per μm at 3.77 eV, and at 4.27 eV all of them do, a spread of 0.51 eV. By axis, it is first reached at 3.77 eV across c and 4.27 eV along c.", "Up to 11 eV, the mean ε₂, smoothed by 0.1 eV, has peaks of 9.1 at 5.4 eV, 4.9 at 6.8 eV, 4.5 at 8.4 eV and 3.6 at 10.0 eV.", "Spin–orbit coupling, which is left out, narrows the least direct gap by 0.59 eV, and may move the onsets by as much. A solar cell's efficiency could be far from this one."]}, "run_times": {"this_property": ["HSE06 single point with band energies (6 atoms, 75 k-points, bands at 6 k-points): 7 s on 16 vCPUs (Intel Xeon).", "r²SCAN+rVV10 single point with independent-particle optics (6 atoms, 96 k-points, 48-point k-mesh for the optics, 68 bands, k·p interpolation between the k-points): 34 s on 4 vCPUs (Intel Xeon).", "r²SCAN+rVV10 single point with independent-particle optics (6 atoms, 96 k-points, 1 k-point for the optics, 20 empty bands): 17 s on 4 vCPUs (Intel Xeon).", "Together these used 5.3 vCPU-minutes."]}}